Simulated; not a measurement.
{"formula": "C12H2Cl2N8O14", "space_group": "P2_1/c", "property": "Bader charges", "method": {"name": "r²SCAN+rVV10, with Bader's analysis of the density", "program": "our DFT code", "known_error": "In our tests on over 100 crystals, our DFT code's and VASP's mean charges of an element differed by 0.01 e in the median, and by about 0.3 e at most, in perchlorates, where our DFT code's match a calculation with all the electrons."}, "notes": ["Sites are numbered by element in the order of the structure's list, and are given only where an element's atoms differ by 0.05 e or more.", "A Bader charge is not an oxidation state: in a salt it's usually smaller, and in an alloy it also counts how the atoms share the space.", "Our own script averages the atoms' charges, and gives any maximum of the density on a bond between two like atoms of a non-metal or metalloid to those atoms."], "caution": "The crystal's structure or ground state is in some doubt; see the notes after the results.", "structure": {"cell": {"a": 11.377, "b": 5.332, "c": 15.159, "beta": 99.46}, "sites": [["C", "4e", 0.1062, 0.1623, 0.3772], ["C", "4e", 0.1257, 0.5188, 0.9472], ["C", "4e", 0.1933, 0.1912, 0.3229], ["C", "4e", 0.2324, 0.654, 0.9584], ["C", "4e", 0.3002, 0.061, 0.3362], ["C", "4e", 0.319, 0.6153, 0.9059], ["H", "4e", 0.04, 0.7431, 0.5925], ["O", "4e", 0.0118, 0.1934, 0.863], ["O", "4e", 0.0832, 0.1955, 0.6893], ["O", "4e", 0.188, 0.0079, 0.0349], ["O", "4e", 0.2243, 0.5571, 0.248], ["O", "4e", 0.3413, 0.7185, 0.5908], ["O", "4e", 0.4057, 0.4994, 0.4292], ["O", "4e", 0.4794, 0.1814, 0.5838], ["N", "4e", 0.0484, 0.5631, 0.0063], ["N", "4e", 0.1652, 0.134, 0.7473], ["N", "4e", 0.2564, 0.6687, 0.5343], ["N", "4e", 0.4241, 0.7225, 0.4183], ["Cl", "4e", 0.3975, 0.1032, 0.2643]], "relaxed_in": "r²SCAN+rVV10", "starting_structure": "a measured one from the Crystallography Open Database"}, "values": {"mean_charges_e": {"C": 0.42, "H": 0.65, "O": -0.54, "N": 0.18, "Cl": -0.07}, "charges_of_unlike_sites_e": {"C1": 0.79, "C2": 0.56, "C3": 0.31, "C4": 0.28, "C5": 0.22, "C6": 0.37, "O1": -1.17, "O2": -0.44, "O3": -0.47, "O4": -0.45, "O5": -0.4, "O6": -0.46, "O7": -0.43, "N1": -0.58, "N2": 0.43, "N3": 0.45, "N4": 0.41}, "mean_basin_volumes_Å3": {"C": 8.3, "H": 1.6, "O": 16.1, "N": 8.0, "Cl": 27.5}}, "ground_state": {"method": "r²SCAN+rVV10", "program": "our DFT code", "energy_above_hull_meV_per_atom": 745, "magnetic_order": "none"}, "notes_on_the_results": {"notes": ["The remaining notes are on the crystal's structure and ground state.", "In our tests on crystals of molecules, so narrow a gap in r²SCAN+rVV10 was typically 25 to 40% narrower than HSE06's, which may itself be too narrow."]}, "run_times": {"this_property": ["Our DFT code, r²SCAN+rVV10 single point with Bader charges (76 atoms, 48 k-points): 64 s on 16 vCPUs (Intel Xeon)."]}}